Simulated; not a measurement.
{"formula": "Hf2ON2", "space_group": "P1", "property": "effective masses", "method": {"name": "r²SCAN without spin–orbit coupling or phonons, as the bare bands' conductivity masses, averaged over each edge's carriers at 300 K", "program": "The DFT code and BoltzTraP2 26.3.1", "known_error": "In our tests against HSE06 with spin–orbit coupling, r²SCAN's mean masses were 8% off for the electrons of 12 semiconductors and 13% off for the holes of nine, which were mostly too light."}, "notes": ["A carrier's mass is the harmonic mean over directions.", "The distance to the next band is the least at one k-point, among the states within 0.1 eV of the edge.", "Coordinates of k are in the reciprocal axes of the conventional cell.", "The remaining notes are on the crystal's structure and ground state.", "The gap in r²SCAN is typically 20 to 30% too narrow, by our tests."], "caution": "The crystal's structure or ground state is in some doubt; see the notes after the results.", "structure": {"cell": {"a": 8.692, "b": 8.699, "c": 8.705, "alpha": 109.37, "beta": 109.43, "gamma": 109.49}, "sites": [["Hf", "1a", 0, 0, 0], ["Hf", "1a", 0.004, 0.5056, 0.4976], ["Hf", "1a", 0.0392, 0.2836, 0.8261], ["Hf", "1a", 0.2161, 0.2498, 0.5337], ["Hf", "1a", 0.2348, 0.5273, 0.2793], ["Hf", "1a", 0.2521, 0.0325, 0.7731], ["Hf", "1a", 0.2779, 0.8137, 0.0359], ["Hf", "1a", 0.4586, 0.7832, 0.7499], ["Hf", "1a", 0.4927, 0.5639, 0.0685], ["Hf", "1a", 0.5048, 0.0689, 0.5698], ["Hf", "1a", 0.5454, 0.28, 0.3184], ["Hf", "1a", 0.7282, 0.754, 0.5351], ["Hf", "1a", 0.7534, 0.0337, 0.285], ["Hf", "1a", 0.7649, 0.534, 0.7853], ["Hf", "1a", 0.7865, 0.3151, 0.0321], ["Hf", "1a", 0.9709, 0.7928, 0.2543], ["O", "1a", 0.2861, 0.0893, 0.0632], ["O", "1a", 0.4735, 0.4806, 0.2675], ["O", "1a", 0.4802, 0.3078, 0.5491], ["O", "1a", 0.4974, 0.8058, 0.5146], ["O", "1a", 0.5319, 0.7943, 0.0097], ["O", "1a", 0.7027, 0.5218, 0.0054], ["O", "1a", 0.7134, 0.773, 0.8], ["O", "1a", 0.9768, 0.2681, 0.5551], ["N", "1a", 0.0138, 0.2634, 0.0581], ["N", "1a", 0.021, 0.7625, 0.0194], ["N", "1a", 0.0232, 0.5809, 0.2951], ["N", "1a", 0.2077, 0.7619, 0.7576], ["N", "1a", 0.2212, 0.9895, 0.5104], ["N", "1a", 0.2483, 0.5727, 0.0514], ["N", "1a", 0.2658, 0.5002, 0.5227], ["N", "1a", 0.2999, 0.308, 0.8179], ["N", "1a", 0.51, 0.0209, 0.3167], ["N", "1a", 0.5254, 0.0635, 0.8273], ["N", "1a", 0.7385, 0.259, 0.2385], ["N", "1a", 0.7564, 0.7999, 0.3241], ["N", "1a", 0.788, 0.2998, 0.7691], ["N", "1a", 0.7916, 0.5457, 0.5559], ["N", "1a", 0.9778, 0.9974, 0.7408], ["N", "1a", 0.9888, 0.0499, 0.2514]], "relaxed_in": "r²SCAN", "starting_structure": "a calculated one from the Materials Project"}, "values": {"electron_mass_mₑ": 0.7, "electron_masses_by_direction_mₑ": {"at 9° from [110]": 0.6, "at 22° from the normal to the ab plane": 0.72, "at 23° from [1−10]": 0.79}, "electron_density_of_states_mass_mₑ": 0.69, "effective_density_of_conduction_states_at_300_K_per_cm3": 1.5e+19, "conduction_bottom_at": "Γ", "distance_to_the_next_conduction_band_eV": 0.6, "hole_mass_mₑ": 1.9, "hole_masses_by_direction_mₑ": {"at 12° from [110]": 1.1, "at 20° from [011]": 2.1, "at 21° from [101]": 4.1}, "hole_density_of_states_mass_mₑ": 2.7, "effective_density_of_valence_states_at_300_K_per_cm3": 1.1e+20, "valence_top_at": "zone-boundary point k = (−0.5, 0.5, 0.5)", "distance_to_the_next_valence_band_eV": 0.06}, "ground_state": {"method": "r²SCAN", "program": "dft", "energy_above_hull_meV_per_atom": 7, "magnetic_order": "none"}, "notes_on_the_results": {"notes": ["The remaining notes are on the crystal's structure and ground state.", "The crystal lies 7 meV per atom above another structure of this formula, one from the Materials Project in space group P1 too but with its atoms arranged differently."]}, "run_times": {"this_property": ["r²SCAN single point with band energies, 6 runs (40 atoms, 3×3×3 k-mesh): from 35 s (bands at 1 k-point) to 8.0 min (bands at 320 k-points) on 16 vCPUs, summing to 22 min.", "BoltzTraP2, band interpolation and Boltzmann transport (40 atoms, 6 bands, 598 irreducible k-points): 8 s on 4 vCPUs (AMD EPYC).", "Together these used 5.9 vCPU-hours."]}}